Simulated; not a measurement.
{"formula": "MgCdSn2P4", "space_group": "I-4", "property": "shifts of the vibrations at Γ with pressure", "method": {"name": "harmonic modes at Γ, from force constants by displacements in r²SCAN+rVV10, in cells with 2% less and more volume, with the shape and atoms relaxed", "program": "The DFT code, with our own scripts for the modes and their slopes", "known_error": "In our tests on 14 insulators without moments, half of 62 measured slopes, all under 10 cm⁻¹ per GPa, were met within 0.4, and nine in ten within 1.1."}, "notes": ["A Grüneisen parameter is −d ln ν/d ln V, and a slope is that times the frequency over the bulk modulus, both at zero pressure and 0 K.", "In our tests, two codes' Grüneisen parameters differed by up to 0.15 for lines above 170 cm⁻¹, and mostly by up to 0.4 for those from 90 to 150, and none under 90 was compared. For a line near 90 cm⁻¹ that pressure softens fast, they were −5.9 and −4.4.", "Polar modes are taken at their transverse frequencies.", "The values leave out spin–orbit coupling.", "The remaining notes are on the crystal's structure and ground state.", "The gap in r²SCAN+rVV10 is typically 20 to 30% too narrow, by our tests."], "structure": {"cell": {"a": 5.898, "c": 11.496}, "sites": [["Mg", "2a", 0, 0, 0], ["Cd", "2c", 0, 0.5, 0.25], ["Sn", "2b", 0, 0, 0.5], ["Sn", "2d", 0, 0.5, 0.75], ["P", "8g", 0.2447, 0.2529, 0.6236]], "relaxed_in": "r²SCAN+rVV10", "starting_structure": "a calculated one from the Open Quantum Materials Database"}, "values": {"highest_mode_slope_cm-1_per_GPa": 8.7, "highest_mode_gruneisen_parameter": 1.55, "least_gruneisen_parameter_of_modes_from_50_cm-1": -1.6, "modes": [{"frequency_cm-1": 70, "symmetry": "E", "allowed_in": "Raman and infrared", "gruneisen_parameter": -1.6, "slope_cm-1_per_GPa": -1.7, "kinetic_energy_and_motion": "Cd 42%, Sn 33%, P 19%"}, {"frequency_cm-1": 76, "symmetry": "B", "allowed_in": "Raman and infrared", "gruneisen_parameter": -0.1, "slope_cm-1_per_GPa": -0.1, "kinetic_energy_and_motion": "Cd 58%, Sn 33%"}, {"frequency_cm-1": 107, "symmetry": "E", "allowed_in": "Raman and infrared", "gruneisen_parameter": -0.2, "slope_cm-1_per_GPa": -0.4, "kinetic_energy_and_motion": "Sn 61%, P 17%, Cd 16%"}, {"frequency_cm-1": 116, "symmetry": "B", "allowed_in": "Raman and infrared", "gruneisen_parameter": -0.4, "slope_cm-1_per_GPa": -0.7, "kinetic_energy_and_motion": "Sn 55%, Mg 24%, P 20%"}, {"frequency_cm-1": 195, "symmetry": "E", "allowed_in": "Raman and infrared", "gruneisen_parameter": 1.01, "slope_cm-1_per_GPa": 3.0, "kinetic_energy_and_motion": "Mg 32%, Sn 27%, P 26%"}, {"frequency_cm-1": 208, "symmetry": "B", "allowed_in": "Raman and infrared", "gruneisen_parameter": 0.94, "slope_cm-1_per_GPa": 3.0, "kinetic_energy_and_motion": "Sn 41%, Mg 23%, P 21%"}, {"frequency_cm-1": 281, "symmetry": "A", "allowed_in": "Raman", "gruneisen_parameter": 1.25, "slope_cm-1_per_GPa": 5.3, "kinetic_energy_and_motion": "P 100%"}, {"frequency_cm-1": 297, "symmetry": "E", "allowed_in": "Raman and infrared", "gruneisen_parameter": 1.42, "slope_cm-1_per_GPa": 6.4, "kinetic_energy_and_motion": "P 75%"}, {"frequency_cm-1": 299, "symmetry": "A", "allowed_in": "Raman", "gruneisen_parameter": 1.27, "slope_cm-1_per_GPa": 5.8, "kinetic_energy_and_motion": "P 100%; stretches Sn–P"}, {"frequency_cm-1": 307, "symmetry": "B", "allowed_in": "Raman and infrared", "gruneisen_parameter": 1.24, "slope_cm-1_per_GPa": 5.8, "kinetic_energy_and_motion": "P 72%"}, {"frequency_cm-1": 328, "symmetry": "A", "allowed_in": "Raman", "gruneisen_parameter": 1.23, "slope_cm-1_per_GPa": 6.1, "kinetic_energy_and_motion": "P 100%; stretches Sn–P"}, {"frequency_cm-1": 334, "symmetry": "E", "allowed_in": "Raman and infrared", "gruneisen_parameter": 1.32, "slope_cm-1_per_GPa": 6.7, "kinetic_energy_and_motion": "P 83%; stretches Sn–P"}, {"frequency_cm-1": 348, "symmetry": "B", "allowed_in": "Raman and infrared", "gruneisen_parameter": 1.24, "slope_cm-1_per_GPa": 6.5, "kinetic_energy_and_motion": "P 87%; stretches Sn–P"}, {"frequency_cm-1": 351, "symmetry": "E", "allowed_in": "Raman and infrared", "gruneisen_parameter": 1.7, "slope_cm-1_per_GPa": 9.1, "kinetic_energy_and_motion": "P 56%, Mg 40%; stretches Mg–P"}, {"frequency_cm-1": 369, "symmetry": "B", "allowed_in": "Raman and infrared", "gruneisen_parameter": 1.55, "slope_cm-1_per_GPa": 8.7, "kinetic_energy_and_motion": "P 66%, Mg 33%; stretches Mg–P"}], "bulk_modulus_GPa": 66, "percent_change_of_axes_for_1_percent_of_volume": {"a": 0.33, "c": 0.33}}, "ground_state": {"method": "r²SCAN+rVV10", "program": "dft", "energy_above_hull_meV_per_atom": 0, "magnetic_order": "none"}, "notes_on_the_results": {"notes": ["A separate calculation of its harmonic spectrum, by frozen waves, found no imaginary mode at its own wavevectors."]}, "run_times": {"this_property": ["r²SCAN+rVV10 relaxation in a fixed cell, 5 runs (8 atoms, 200 k-points): from 10 s (2 steps) to 20 s (3 steps) on 16 vCPUs (AMD EPYC), summing to 65 s.", "r²SCAN+rVV10 finite-difference Γ-point phonons with their ground state, 3 runs (8 atoms, 128 k-points): 88 s to 1.8 min each on 16 vCPUs (AMD EPYC), summing to 5.0 min.", "Together these used 97 vCPU-minutes."]}}